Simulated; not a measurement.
{"formula": "Ba3Cu2Ga2", "space_group": "C2/m", "property": "orbital make-up of the electronic states", "method": {"name": "r²SCAN, with Löwdin's projections of the states", "program": "our DFT code", "known_error": "In our tests on 61 crystals, our DFT code and VASP agreed within 0.05 eV on a centre and 1 point on a share nine times in ten, but another choice of orbitals often changes a share by 10 to 60% of itself, and typically moves a centre by 0.1 eV, or by 0.3 for an early metal's d and 0.7 for a metal's p."}, "notes": ["Our DFT code projects the states on free atoms' orbitals, made orthogonal by Löwdin's method, and our own script averages over energy, so counts and shares are approximate.", "A shell's centre is the mean energy of the middle 80% of its filled states, over all its element's atoms, and its marks are the means around their 10% and 90% points. Its count includes its share of the bonds, so a formally empty shell has one too.", "Energies are from the Fermi level, and states are counted down to −12 eV, or −17 for Ba 5p, Ga 4s and Ga 4p. A shell may have gaps between its marks, so its centre is a mean and needn't be a level. Weight in a distant band can pull a mark far out, and the centre too.", "Densities of states are of both spins, and are converged to about 5%, except beside narrow peaks and in dips. Those at the Fermi level are averaged over about 0.1 eV, so beside a steep edge they take in its tail.", "The rest of the states lies in shells that aren't named, such as most elements' outer s, or in no orbital, as between the atoms. Most metals' empty p shells aren't projected on, so their neighbours' counts and shares take in part of that weight.", "The empty d shell of Ba is projected on for the shares, and not for the counts.", "The d shell of Ba is wide enough to take in part of the neighbours' states, so its weight at the Fermi level can be too high.", "These states are calculated without spin–orbit coupling, which would split Ba 5p."], "structure": {"cell": {"a": 11.614, "b": 4.97, "c": 8.018, "beta": 112.02}, "sites": [["Ba", "2a", 0, 0, 0], ["Ba", "4i", 0.1984, 0, 0.6527], ["Cu", "4i", 0.3036, 0, 0.0774], ["Ga", "4i", 0.4992, 0, 0.654]], "relaxed_in": "r²SCAN", "starting_structure": "a calculated one from the Alexandria database"}, "values": {"filled_shells": {"Ba 5p": {"electrons_per_atom": 6.0, "centre_eV": -13.93, "lower_mark_eV": -14.2, "upper_mark_eV": -13.7}, "Cu 3d": {"electrons_per_atom": 9.8, "centre_eV": -2.71, "lower_mark_eV": -3.1, "upper_mark_eV": -2.3}, "Ga 4s": {"electrons_per_atom": 1.5, "centre_eV": -5.83, "lower_mark_eV": -7.2, "upper_mark_eV": -2.3}, "Ga 4p": {"electrons_per_atom": 2.9, "centre_eV": -1.47, "lower_mark_eV": -6.1, "upper_mark_eV": -0.2}}, "states_at_the_fermi_level_per_eV_per_atom": 0.62, "mean_states_per_eV_per_atom_in_ranges_from_the_fermi_level": {"−1.5 to 0 eV": 0.58, "−0.3 to 0 eV": 0.92, "0 to 0.3 eV": 0.44, "0 to 1.5 eV": 0.76}, "shares_at_the_fermi_level_percent": {"Ga 4p": 41, "Ba 5d": 40, "Cu 3d": 4, "Ga 4s": 2, "the rest": 14}, "states_at_the_fermi_level_per_eV_per_atom_of_its_element": {"Ba 5d": 0.58, "Cu 3d": 0.081, "Ga 4s": 0.042, "Ga 4p": 0.89}}, "ground_state": {"method": "r²SCAN", "program": "our DFT code", "energy_above_hull_meV_per_atom": 88, "magnetic_order": "none"}, "notes_on_the_results": {"notes": ["Within 1.5 eV of the Fermi level the density of states, per eV and atom and averaged over about 0.1 eV, is highest (1.20) at +1.40 eV. Within 1.5 eV of the Fermi level it is lowest (0.14) at −1.40 eV."]}, "run_times": {"this_property": ["Our DFT code, r²SCAN single point with density of states, 2 runs (7 atoms, 320 k-points, 2,025-point k-mesh for the density of states): 33 to 39 s each on 16 vCPUs (AMD EPYC).", "Of these, the runs added for the analysis of the shells (methods run: r²SCAN) used 10 vCPU-minutes.", "Of these, the runs added for the analysis of the Fermi level (methods run: r²SCAN) used 8.8 vCPU-minutes.", "A calculation may also rest on runs that weren't added for it."]}}